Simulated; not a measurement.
{"formula": "Ba2LaPaS6", "space_group": "P2_1/c", "property": "relaxed structure and formation energy", "method": {"name": "r²SCAN+rVV10", "program": "dft", "known_error": "On compounds of Pa to Cm in our tests, with or without rVV10, it missed over 50 measured formation enthalpies by 0.07 to 0.08 eV per atom and 147 volumes by 2.2% on average. Its competing phases and elements may have used any of our builds. Put on one zero, their energies agreed within 0.13 meV per atom in nine of ten, but about one magnetic run in fifty ended in another state."}, "notes": ["A learned potential took the relaxation's first steps, and DFT finished it. No distortion of lower symmetry was looked for, except any that an order of spins or orbitals brings, so the crystal may be unstable against one.", "The values with spin–orbit coupling rest on a further run, with no atom moved. All the others leave it out. With Pa to Cm we haven't tested the coupling's effect on the formation energy against measurement, and it can differ much between functionals and between programs.", "The hull is built from a list of measured and predicted phases of these elements, in the same method. Most of those were relaxed by a learned potential and then loosely by DFT, which in a few left the potential's cell as it was.", "In our tests the cohesive energies of Th to Cm missed by up to 1 eV per atom.", "A label such as S1 counts that element's sites, in the structure's order.", "The formation energy is relative to bcc Ba, double hcp La, tetragonal Pa and orthorhombic S₈.", "Our list of phases has no other structure of this formula, so none was compared.", "Few compounds of Pa have been made, so a missing competing phase is likelier than usual.", "Protactinium has no stable isotope, so this crystal is radioactive.", "The gap in r²SCAN+rVV10 is typically 20 to 30% too narrow, by our tests.", "With spin–orbit coupling a gap in r²SCAN+rVV10 is usually too narrow, so it needn't be nearer the real one than the gap without."], "values": {"formation_energy_eV_per_atom": -2.308, "energy_above_hull_meV_per_atom": 0, "cohesive_energy_eV_per_atom": 5.71, "band_gap_eV": 2.29, "gap_is_direct": false, "least_direct_gap_eV": 2.33, "density_g_per_cm3": 4.79, "volume_Å3_per_atom": 29.01, "magnetic_order": "none", "formation_energy_with_spin_orbit_eV_per_atom": -2.315, "band_gap_with_spin_orbit_eV": 2.11, "least_direct_gap_with_spin_orbit_eV": 2.15, "dimensions_of_bonding": 3, "is_polar": false, "nearest_neighbours_Å": {"Pa–S": 2.63, "La–S": 2.83, "Ba–S": 3.14}, "neighbours": {"Ba": "8 S at 3.14 to 3.68 Å [1 more S at 4.28 Å]", "La": "6 S (2 at 2.83, 2 at 2.85 and 2 at 2.86 Å) [LaS₆ octahedron]", "Pa": "6 S (4 at 2.63 and 2 at 2.65 Å) [PaS₆ octahedron]", "S1": "1 Pa at 2.63 Å, 1 La at 2.83 Å and 2 Ba at 3.14 and 3.19 Å", "S2": "1 Pa at 2.63 Å, 1 La at 2.86 Å and 3 Ba (1 at 3.16, 1 at 3.43 and 1 at 3.67 Å)", "S3": "1 Pa at 2.65 Å, 1 La at 2.85 Å and 3 Ba (1 at 3.18, 1 at 3.41 and 1 at 3.68 Å)"}, "lowest_mixture_of_other_formulas": [{"formula": "Ba5Pa3S12", "space_group": "P-62m", "share_of_atoms": 0.667, "formation_energy_eV_per_atom": -2.245, "structure_is_by_analogy": true}, {"formula": "BaLa2S4", "space_group": "I-42d", "share_of_atoms": 0.233, "formation_energy_eV_per_atom": -2.524, "structure_is_from": "the Materials Project"}, {"formula": "LaS2", "space_group": "Pnma", "share_of_atoms": 0.1, "formation_energy_eV_per_atom": -2.184, "structure_is_from": "the Materials Project"}], "energy_above_that_mixture_meV_per_atom": -4}, "structure": {"cell": {"a": 7.258, "b": 7.633, "c": 12.734, "beta": 124.66}, "sites": [["Ba", "4e", 0.2701, 0.0684, 0.7497], ["La", "2a", 0, 0, 0], ["Pa", "2d", 0.5, 0, 0.5], ["S", "4e", 0.159, 0.0305, 0.2602], ["S", "4e", 0.2567, 0.6888, 0.0508], ["S", "4e", 0.3698, 0.2095, 0.0547]], "relaxed_in": "r²SCAN+rVV10", "before_relaxation": {"source": "a calculated one from the Alexandria database", "space_group": "P2_1/c", "cell": {"a": 7.329, "b": 7.676, "c": 12.827, "beta": 124.68}, "sites": [["Ba", "4e", 0.2698, 0.066, 0.7494], ["La", "2a", 0, 0, 0], ["Pa", "2d", 0.5, 0, 0.5], ["S", "4e", 0.1613, 0.0309, 0.2604], ["S", "4e", 0.2608, 0.6924, 0.0506], ["S", "4e", 0.3656, 0.2127, 0.0549]]}}, "notes_on_the_results": {"notes": ["Through its 8 S, Ba shares faces with 1 La and 1 Pa, edges with 4 Ba, 2 La and 2 Pa, and corners with 6 Ba, 1 La and 1 Pa. Through its 6 S, La shares faces with 2 Ba, edges with 4 Ba, and corners with 2 Ba and 6 Pa. Through its 6 S, Pa shares faces with 2 Ba, edges with 4 Ba, and corners with 2 Ba and 6 La.", "No moments survive from a start with parallel spins.", "The band gap is indirect, from a point near k = (0, 0.32, 0.22) to the zone-boundary point k = (0.5, 0, 0). The least direct gap lies at a point near k = (0, 0.32, 0.22). Here k is in the reciprocal axes of the conventional cell."]}, "run_times": {"relaxation_and_ground_state": ["The learned potential PET-MAD, first guess at the structure, which DFT may not use (20 atoms): 13 s on 4 vCPUs (AMD EPYC).", "r²SCAN+rVV10 single point, 2 runs (20 atoms): 13 s (72 k-points) and 17 s (24 k-points, spin-polarised) on 16 vCPUs.", "r²SCAN+rVV10 single point (20 atoms, 12 k-points): 23 s on 4 vCPUs (Intel Xeon).", "r²SCAN+rVV10 relaxation (20 atoms, 24 k-points, 5 steps): 21 s on 16 vCPUs (Intel Xeon).", "r²SCAN+rVV10 single point with band energies, 4 runs (20 atoms, 24 k-points): from 13 s (bands at 41 k-points) to 31 s (bands at 54 k-points) on 16 vCPUs, summing to 82 s.", "r²SCAN+rVV10+SOC single point with band energies, 2 runs (20 atoms, 12 k-points): 13 s (bands at 14 k-points) and 18 s (with a search for the band edges over many further k-points) on 16 vCPUs (AMD EPYC).", "Together these used 46 vCPU-minutes."]}}